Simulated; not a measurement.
{"formula": "Er2Mo2C3", "space_group": "C2/m", "property": "Seebeck coefficient against doping and temperature", "of": {"carriers": "electrons"}, "method": {"name": "Boltzmann equation at a constant relaxation time, on HSE06's bands without spin–orbit coupling, as our own script fitted them to its levels and r²SCAN's", "program": "Our DFT code and BoltzTraP2 26.3.1", "known_error": "In our tests on five undoped semimetals at 300 K, it had the wrong sign in two, and missed the measured coefficients by 8 to 79 μV/K, while it gave another, Fe₂VAl, a false gap of about 1 eV. In later tests with our DFT code on ScAs and WSi₂, whose bands overlap by over 1 eV, it had the right signs, and missed their small coefficients by up to 7 μV/K. Our only test on a doped crystal whose bands overlap by over 0.1 eV in r²SCAN was Cu₃SbSe₄, which is really a semiconductor, and there it missed measured coefficients by up to 370 μV/K. Those tests were with spin–orbit coupling."}, "notes": ["Each mass is that of one parabolic band with as many electrons and the same conductivity or Seebeck coefficient. Those are of the electrons alone, and count the undoped crystal's own among them.", "The values without an axis are for grains of all orientations side by side. In so low a symmetry the axes are the conductivity's principal ones, which are found anew at each doping and temperature.", "While one sign of carrier conducts, the coefficient depends on how the relaxation time changes with energy, and not on its length. The second set of values has scattering in proportion to the density of states, which in doped crystals missed measurements by more, nearly always falling short, and sometimes had the wrong sign. Among undoped semimetals it had the measured sign in CoSi, NbP, NbAs, TaAs and ScAs, but on r²SCAN's bands not in Fe₂VAl.", "Doping only moves the Fermi level in the static crystal's bands, which is crude at 10²¹ per cm³. Phonon drag and polarons are left out, and whether the crystal can be so doped or so heated isn't calculated.", "The remaining notes are on the crystal's structure and ground state.", "Er is calculated as trivalent, with its 4f electrons held in the core, so their moment and levels are left out. Its PAW file is pslibrary's, regenerated with an added f projector that was set by agreement with VASP."], "caution": "Some of these results are doubtful; see the notes after them.", "structure": {"cell": {"a": 11.602, "b": 3.315, "c": 5.666, "beta": 111.92}, "sites": [["Er", "4i", 0.3894, 0, 0.1738], ["Mo", "4i", 0.1566, 0, 0.3265], ["C", "2a", 0, 0, 0], ["C", "4i", 0.2481, 0, 0.735]], "relaxed_in": "r²SCAN", "starting_structure": "a measured one from the Crystallography Open Database"}, "values": {"seebeck_coefficient_microvolt_per_K": null}, "ground_state": {"method": "r²SCAN", "program": "our DFT code", "energy_above_hull_meV_per_atom": 0, "magnetic_order_without_4f_moments": "none"}, "notes_on_the_results": {"notes": ["The fit to HSE06's levels misses by more than our check allows. The interpolation misses further points by about 18 meV, which is more than our check allows. So the figures are only a guide, and aren't counted as this crystal's values.", "The bands are r²SCAN's, corrected by a fit to HSE06's own levels at 116 k-points. Near the edges the fit misses a point that is left out of it by about 33 meV, on average.", "The bands have an overlap of 1.36 eV, against an overlap of 1.20 eV in r²SCAN. A narrow gap or an overlap can change much with the method, and these results with it. The 4f electrons of Er are held in the core. That leaves out their moments, which would scatter the carriers, and their levels, which may lie in the gap and trap them.", "Within 0.3 eV of their bottom, the conduction bands have minima at the zone-boundary point k = (1, 0, −0.5) (one valley) and at a point near k = (0.53, 0.47, −0.07) (4 valleys, 0.09 eV higher). Here k is in the reciprocal axes of the conventional cell. Near the valence band's top the fit misses one of HSE06's own levels by 51 meV. Valleys with a barrier of under 15 meV between them count as one.", "These bands leave out spin–orbit coupling, which our DFT code can't give with the PAW files that we made to hold 4f in the core. It would change the coefficient wherever it splits or moves a band's edge. In VASP's r²SCAN, the bands have an overlap of 1.16 eV with it, and an overlap of 1.16 eV without.", "BoltzTraP2 interpolated the bands from 656 k-points that symmetry leaves distinct, and misses further points in and around the overlap by about 18 meV.", "If the real crystal has a gap, even HSE06 may leave it too narrow or closed, since the structure was relaxed without one, which can move the bonds that set it.", "The undoped crystal's own electrons and holes change the coefficient by 10 μV/K or more up to 10²⁰ per cm³ at 300 K, up to 10²¹ at 600 K and up to 10²¹ at 900 K, and the second set's often at heavier doping and lower temperature too. Those values hang on the overlap, and on giving electrons and holes the same relaxation time.", "The undoped values hang on the overlap, and the coefficient above all on the assumption that electrons and holes have the same relaxation time. At 300, 600 and 900 K the two sets disagree even in its sign, so the bands alone don't settle it.", "The highest power factor is sought among the dopings of 10¹⁷ to 10²¹ per cm³ that give the coefficient the carriers' own sign, and leave the Fermi level within 0.5 eV of the overlap. At 600 and 900 K it is still rising at one of those limits. At 300, 600 and 900 K its coefficient is under 100 μV/K in size, so the carriers' own conduction of heat would leave a poor thermoelectric.", "The remaining notes are on the crystal's structure and ground state.", "Learned potentials relaxed some other structures of this formula and put them higher, and DFT didn't calculate them, so one may still be lower."]}, "run_times": {"this_property": ["Our DFT code, r²SCAN single point with band energies, 4 runs (7 atoms, 540 k-points): from 15 s (bands at 21 k-points) to 22 s (bands at 121 k-points) on 4 vCPUs (AMD EPYC), summing to 69 s.", "Our DFT code, r²SCAN single point with band energies, 2 runs (7 atoms, 540 k-points): 9 s (bands at 272 k-points) and 10 s (bands at 301 k-points) on 16 vCPUs (AMD EPYC).", "Gaussian-process model of a hybrid's correction to the bands, 5 runs: 1 to 2 s each on 4 vCPUs, summing to 7 s.", "Our DFT code, HSE06 single point with band energies, 4 runs (7 atoms, 80 k-points, light settings): from 2.1 min (bands at 20 k-points) to 2.7 min (bands at 28 k-points) on 16 vCPUs (AMD EPYC), summing to 9.2 min.", "BoltzTraP2, band interpolation and Boltzmann transport (7 atoms, 7 bands, 656 irreducible k-points): 12 s on 4 vCPUs (Intel Xeon).", "BoltzTraP2, band interpolation and search for valleys (7 atoms, 7 bands, 656 irreducible k-points): 8 s on 4 vCPUs (Intel Xeon).", "Together these used 2.6 vCPU-hours."]}}